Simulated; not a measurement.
{"formula": "Gd2V2O7", "space_group": "Fd-3m", "property": "magnetic ordering temperature, exchange couplings and magnons", "method": {"name": "r²SCAN+U (U = 1 eV on V) fit to collinear orders' energies, with a classical Monte Carlo", "program": "The DFT code and UppASD 6.0.2", "known_error": "On oxides and fluorides with a U it was mostly too low, and came within a quarter of the measured ordering temperature for 7 of 9 in our first test but only 1 of 11 in a second, where it gave 0.1 to 2 times the measured one, and it was far too high for a ferromagnetic iodide."}, "notes": ["These values belong to the calculated collinear order, which may well not be the real one, and another order would have others.", "The couplings are from the energies of collinear orders, with the relaxed crystal held. 20 runs were made, in cells of up to 44 atoms. The k-meshes have 32 to 64 points.", "The model leaves out anisotropy, which can hold a collinear order against a small gain.", "The Curie–Weiss temperature is much rougher than an ordering temperature, and can have the wrong sign where couplings compete.", "A coupling's neighbours are the number of such pairs that an atom of its first site has, on average.", "With a U the couplings and magnons may still be too strong. Classical spins order too low, which can hide that in the temperature.", "The remaining notes are on the crystal's structure and ground state.", "In our tests on oxides, the gap in r²SCAN with a U missed measured ones by 0.5 eV on average, and was about as often too wide as too narrow.", "r²SCAN+U can choose the wrong magnetic order, or give one to a crystal that really has none."], "caution": "Some of these results are doubtful; see the notes after them.", "values": {"curie_temperature_K": null, "mean_field_temperature_K": null, "curie_weiss_temperature_K": -16, "model_keeps_the_order": false, "magnon_bandwidth_meV": null, "mean_spins_with_what_they_induce_μB": {"Gd": 7.0, "V": 1.0}, "chief_couplings": [{"pair": "Gd–Gd", "distance_Å": 3.57, "neighbours": 6, "spins": "67% opposed", "J_meV": -0.81}, {"pair": "Gd–Gd", "distance_Å": 6.18, "neighbours": 12, "spins": "67% opposed", "J_meV": -0.01}, {"pair": "Gd–V", "distance_Å": 3.57, "neighbours": 6, "spins": "half opposed", "J_meV": 0.26}, {"pair": "Gd–V", "distance_Å": 5.04, "neighbours": 6, "spins": "half opposed", "J_meV": -0.03}, {"pair": "Gd–V", "distance_Å": 6.18, "neighbours": 6, "spins": "half opposed", "J_meV": -0.03}, {"pair": "Gd–V", "distance_Å": 6.18, "neighbours": 6, "spins": "half opposed", "J_meV": 0.01}, {"pair": "V–V", "distance_Å": 3.57, "neighbours": 6, "spins": "parallel", "J_meV": 3.34}, {"pair": "V–V", "distance_Å": 6.18, "neighbours": 12, "spins": "parallel", "J_meV": 0.03}, {"pair": "V–V", "distance_Å": 7.13, "neighbours": 6, "spins": "parallel", "J_meV": 0.13}, {"pair": "V–V", "distance_Å": 7.13, "neighbours": 6, "spins": "parallel", "J_meV": 0.07}]}, "structure": {"origin_choice": 2, "cell": {"a": 10.087}, "sites": [["Gd", "16c", 0, 0, 0], ["V", "16d", 0.5, 0.5, 0.5], ["O", "8a", 0.125, 0.125, 0.125], ["O", "48f", 0.4221, 0.125, 0.125]], "relaxed_in": "r²SCAN+U (U = 1 eV on V)", "starting_structure": "a calculated one from the Alexandria database"}, "ground_state": {"method": "r²SCAN+U", "program": "dft", "energy_above_hull_meV_per_atom": 61, "magnetic_order": "ferrimagnetic", "kind_of_order_is_decided_in_this_method": false}, "notes_on_the_results": {"notes": ["They are fitted to E = −Σ J e·e over pairs of unit vectors, so a positive J favours parallel spins. There are 12 couplings, out to 7.1 Å, which take in those of longer bonds. Of the couplings, 2 are too small to tell from none, and taken as none. The fit misses the energies by 0.01 meV per spin, where those energies span 8.4 meV per spin.", "All of one atom's couplings add up to: Gd +1.64, V +21.6 meV. In such a sum each counts as positive where it favours this order. In the model, parallel spins lie 1.0 meV per spin above this order, with the structure held.", "Cooled in UppASD, the model ends in a spiral or canted state, 0.06 meV per spin below this order. That gain is 1.0% of the cooled state's energy. In that state the Gd–Gd pairs at 3.57 Å that are opposed in this order have a mean cosine of +0.03, and the Gd–Gd pairs at 3.57 Å that are parallel in this order have a mean cosine of −0.91.", "In a classical Monte Carlo (UppASD) the cooled state orders at 23 K, against 84 K in mean field. Since that state isn't the collinear order that was calculated, neither of its temperatures is given as a value. In a ferrimagnet the Curie–Weiss temperature describes only the susceptibility far above the transition, and says little about the transition itself.", "With the same couplings, quantum spins that all had one S would have mean-field and Curie–Weiss temperatures (S + 1)/S times as large as these classical ones. But the model's moments differ in size, and if the real spins do too, no such factor holds.", "The remaining notes are on the crystal's structure and ground state.", "Learned potentials relaxed some other structures of this formula and put them higher, and DFT didn't calculate them, so one may still be lower.", "The magnetic order is undecided, since the lowest states are too close to rank with confidence."]}, "run_times": {"this_property": ["r²SCAN+U single point, 6 runs (22 atoms, 4×4×4 k-mesh, spin-polarised): 34 to 41 s each on 4 vCPUs (AMD EPYC), summing to 3.8 min.", "r²SCAN+U single point, 14 runs (44 atoms, spin-polarised): from 37 s (36 k-points) to 1.8 min (32 k-points) on 16 vCPUs (AMD EPYC), summing to 17 min.", "UppASD, classical Heisenberg Monte Carlo temperature scan with the model's ground state (8 spins and 192 couplings per cell, supercells of some thousands of spins): 70 s on 16 vCPUs (AMD EPYC).", "Together these used 5.2 vCPU-hours."]}}